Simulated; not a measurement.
{"formula": "K2BaPuF8", "space_group": "I-4m2", "property": "magnetic ground state among collinear orders", "method": {"name": "r²SCAN+U (U = 1 eV on Pu)", "program": "dft", "known_error": "Our tests don't give its error for the magnetic order of a compound of Np or Pu, and it can choose the wrong order, or give one to a crystal that really has none."}, "notes": ["The moments are spins alone, and a site's is that within a sphere whose radius is about 0.4 of its atom's shortest bond.", "The values with spin–orbit coupling rest on a further run, with no atom moved and the spins started along c. All the others leave it out. A small change in an actinide's spin doesn't show that the coupling matters little.", "The moments on plutonium are the spins alone, without the orbital moment, which opposes the spin and is usually as large or larger. The real moments on plutonium, and their order, may be quite different, or they may vanish.", "With spin–orbit coupling a gap in r²SCAN+U is usually too narrow, so it needn't be nearer the real one than the gap without."], "caution": "Some of these results are doubtful; see the notes after them.", "values": {"magnetic_order": "ferromagnetic", "kind_of_order_is_decided_in_this_method": false, "net_moment_μB_per_formula_unit": 4.0, "magnetisation_T": 0.22, "site_moments_μB": {"Pu": 3.6}, "with_spin_orbit": {"sizes_of_spin_moments_μB": {"Pu": 3.45}, "net_spin_moment_μB_per_formula_unit": 3.85}, "without_it_on_the_same_k_points": {"sizes_of_spin_moments_μB": {"Pu": 3.6}, "net_spin_moment_μB_per_formula_unit": 4.0}, "list_of_orders": [{"order": "spins opposed in none of the Pu–Pu pairs at 5.98 Å and all at 7.23 Å", "energy_meV_per_magnetic_atom": -0.1}, {"order": "parallel spins", "energy_meV_per_magnetic_atom": 0}, {"order": "spins opposed in all of the Pu–Pu pairs at 5.98 Å and half at 7.23 Å", "energy_meV_per_magnetic_atom": 0.1}, {"order": "spins opposed in half of the Pu–Pu pairs at 5.98 Å and half at 7.23 Å", "energy_meV_per_magnetic_atom": 0.1}]}, "structure": {"cell": {"a": 5.984, "c": 11.716}, "sites": [["K", "2a", 0, 0, 0], ["K", "2c", 0, 0.5, 0.25], ["Ba", "2b", 0, 0, 0.5], ["Pu", "2d", 0, 0.5, 0.75], ["F", "16j", 0.2175, 0.2784, 0.6371]], "relaxed_in": "r²SCAN+U (U = 1 eV on Pu)", "starting_structure": "a calculated one from the Alexandria database"}, "ground_state": {"method": "r²SCAN+U", "program": "dft", "energy_above_hull_meV_per_atom": 1}, "notes_on_the_results": {"notes": ["By their coarse meshes of k-points, the list's energies can be several meV off.", "The lowest orders that were compared lie within 1 meV per magnetic atom of each other, so in this method the crystal would order only below about 10 K, if at all, unless other pairs of spins couple more strongly.", "The magnetic order is undecided, since the lowest states are too close to rank with confidence. One of them has opposed spins and no net moment, and the values are for another.", "This is the lowest state found from six collinear starts. The list's distances and energies, per Pu, are from rougher runs with fewer k-points, on the structure relaxed from parallel spins. With the full k-points, and relaxed only where that promised a gain, the best other state lies within 0.1 meV per Pu of it.", "An order of the f orbitals shifts atoms by up to 0.03 Å, which is averaged out in the structure that is given. Before that averaging, Pu has 8 F (6 at 2.27 and 2 at 2.31 Å).", "The electrons with a U may settle in several states, and this is the lowest that a search found in this cell. The orbitals with a U have less symmetry than the starting structure, and the atoms were free to follow. A run that starts from free atoms' orbitals, with high parallel spins, ends instead in another insulating state. That lies 5 meV per atom above the lowest state that a search of the orbitals finds, with both on a starting guess that a learned potential had relaxed and DFT hadn't."]}}